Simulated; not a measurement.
{"formula": "SnS2", "space_group": "P-3m1", "property": "the optical frequencies, with the atoms that move in each", "method": {"name": "lattice dynamics at Γ, starting from the crystal as relaxed in HSE06+D3", "program": "our DFT code", "run_in": "HSE06+D3", "as_run": ["Our DFT code calculated the vibrations at Γ by perturbation theory in HSE06+D3, for the relaxed crystal."], "in_general": "The harmonic frequencies at the zone centre of the primitive cell are calculated in the ground state's own method and magnetic order, for a metal or an insulator. They leave out the longitudinal shift, anharmonicity and the rest of the zone, so they can't show that a crystal is stable. Against 15 or more crystals' measurements, r²SCAN's and HSE06's highest frequency was typically 2 or 3% off, more if soft. Our DFT code gives the force constants, or VASP the forces on displaced atoms, from which our own scripts take them. The scripts impose the crystal's symmetry and the acoustic sum rule, and find the modes."}, "notes": ["Our DFT code calculated the vibrations at Γ by perturbation theory in HSE06+D3, for the relaxed crystal."], "values": {"lowest_optical_vibration_at_Γ_in_cm⁻¹": 218, "highest_vibration_at_Γ_without_the_longitudinal_shift_in_cm⁻¹": 355}, "structure": {"cell": {"a": 3.629, "c": 5.729}, "sites": [["Sn", "1a", 0, 0, 0], ["S", "2d", "1/3", "2/3", 0.2528]], "relaxed_in": "HSE06+D3", "starting_structure": "a measured one from the Crystallography Open Database"}, "notes_on_the_results": {"notes": ["Optical vibrations at Γ in cm⁻¹, each with the element that has the largest share of its kinetic energy: 218 (×2, 65% S), 221 (×2, 100% S), 334 (100% S), 355 (65% S). In a polar crystal these are the transverse frequencies.", "Each element's frequency in cm⁻¹, if one of its atoms moved in every primitive cell, all in step, with the other atoms held, as a root mean square over sites and directions: Sn 161 and S 242. That leaves out the forces between an atom and its own copies, the nearest 3.6 Å away, so an atom that moved alone could be far faster. The root mean square of all the frequencies at Γ, with the three acoustic ones as zero, is 218 cm⁻¹."]}, "run_times": {"this_calculation": ["Our DFT code, HSE06+D3 DFPT Γ-point phonons with their ground state (3 atoms, 288 k-points): 77 s on 16 vCPUs (Intel Xeon)."]}}